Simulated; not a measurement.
{"formula": "Mg3N2", "space_group": "Ia-3", "property": "barrier to an ion's migration", "of": {"ion": "N", "charge": -3, "mechanism": "vacancy", "path": "the easiest"}, "method": {"name": "r²SCAN in a supercell, on paths from nudged elastic bands in the learned potential PET-MAD", "program": "The DFT code, with UPET 0.3.1 and ASE 3.30 for the paths"}, "notes": ["The barrier is the least energy, above the lowest form of one isolated vacancy, at which the hops that were found join into an endless path. The energy to make the vacancy, its binding to other defects, and zero-point motion are left out.", "The supercell has 80 atoms and repeats every 9.9 Å, with the crystal's lattice held. The vacancy is made by removing N³⁻, against a uniform background charge, so no polaron goes with it. A real vacancy may take a lower charge than that.", "The potential's own figures come from structures that the learned potential PET-MAD relaxed and DFT didn't. The potential was trained on r²SCAN, and has no notion of charge.", "An element's sites are numbered in the order in which the structure lists them.", "The search follows a limited number of forms and hops, and can miss a lower path.", "Fixed settings of the search for hops, unless a run says otherwise: BFGS relaxes the defect's forms to 0.015 eV/Å or for 150 steps, whichever comes first. Each hop is first relaxed halfway along, in up to 5 of the roomiest ways past the atoms in between. Only hops that may bear on a barrier, and a few more, get a band, by one of those ways. Another way gets one only if its middle lies below that band's top, so a lower way can be missed. A band starts with 5 to 9 images between its ends, and has springs of 1 eV/Å² and the improved tangent. FIRE moves it to 0.3 eV/Å or for 25 steps, and then, with its top image climbing and looser limits for the others, to 0.04 eV/Å or for 80 steps. A band that passes a resting place is split there. A top image that hasn't settled is then moved on its own, by BFGS. A hop is given up if its ends relax to other places, if over 0.12 eV/Å is left on its top image, or if an atom jumps over 2.2 Å between images. In a larger cell BFGS relaxes each form and saddle to 0.01 eV/Å or for 110 steps, with a saddle kept from moving along its band. Any band still running 120 minutes into the search is stopped, and so is any relaxation at 180 minutes.", "Fixed settings of DFT's correction of a hop: it takes up to 10 quasi-Newton steps, which start from the potential's force constants and move no atom over 0.2 Å. They end once the next is predicted to change the energy by under 0.02 eV, or 0.06 after the last that is allowed, and that change is added. A saddle whose first forces reach 0.15 eV/Å (rms) is also tested by a step off it, if any step is left.", "The remaining notes are on the crystal's structure and ground state.", "The gap in r²SCAN is typically 20 to 30% too narrow, by our tests."], "caution": "Some of these results are doubtful; see the notes after them.", "structure": {"cell": {"a": 9.932}, "sites": [["Mg", "48e", 0.0978, 0.139, 0.6323], ["N", "8a", 0, 0, 0], ["N", "24d", 0.2808, 0, 0.25]], "relaxed_in": "r²SCAN", "starting_structure": "a calculated one from the Materials Project"}, "values": {"barrier_eV": 2.3, "path_crosses_the_crystal": "in all three directions", "hops_calculated_in_DFT": [{"between": "N1 and N2", "length_Å": 3.73, "saddle_above_the_lowest_form_eV": 2.3}, {"between": "N2 and N2", "length_Å": 3.75, "saddle_above_the_lowest_form_eV": 2.44}, {"between": "N1 and N2", "length_Å": 3.3, "saddle_above_the_lowest_form_eV": 2.91}, {"between": "N2 and N2", "length_Å": 3.32, "saddle_above_the_lowest_form_eV": 3.12}], "energy_above_the_lowest_form_eV": {"N1": 0.0, "N2": 0.42}, "neighbours_of_the_moving_ion": {"at_the_limiting_saddle": "3 Mg at 1.94 to 2.08 Å", "nearest_other_atom_there": "Mg at 2.45 Å", "nearest_Mg_there_had_they_not_moved": "1.67 to 2.19 Å", "nearest_Mg_when_it_is_on_its_lattice_site": "6 at 2.08 to 2.17 Å"}, "by_the_learned_potential_alone": {"barrier_without_size_correction_eV": 3.65, "energies_along_the_limiting_hop_without_size_correction_eV": [0.02, 0.88, 2.4, 3.33, 3.65, 3.27, 2.37, 0.83, 0.0], "limiting_hop_bows_by_Å": 0.8}}, "ground_state": {"method": "r²SCAN", "program": "dft", "energy_above_hull_meV_per_atom": 0, "magnetic_order": "none"}, "notes_on_the_results": {"notes": ["As the potential relaxes it in this supercell, without DFT, the vacancy is lowest at N2. It is 0.02 eV higher at N1.", "The barrier isn't corrected for the strain between the defect and its periodic copies, which is often worth 0.1 eV. The potential's correction, from a cell of 320 atoms (17.2 Å), wasn't applied, since the potential misses r²SCAN's energy for a form or saddle here by over 0.2 eV. By a sum over point charges, the charge's interaction with its copies makes the barrier too high by about 1.5 eV divided by the static permittivity, which wasn't calculated.", "On the potential's vacancy and saddle, r²SCAN found forces of 0.51 eV/Å (rms). Relaxing them in r²SCAN moved atoms by up to 0.35 Å. That took 2 steps for the vacancy and 5 steps for the saddle.", "The saddle that limits the potential's easiest path in the larger cell lies there at 3.36 eV, against 3.65 eV in the supercell, so the cell's size may matter more than usual. The potential's own barrier is rough, as any over 3 eV is, since a potential learns few cells that are so squeezed.", "In the supercell the potential has 3.65 eV for the saddle that limits its own easiest path, and on the same structures, with no atom moved, a second potential, PET-OMat, has 3.30 eV."]}, "run_times": {"this_property": ["The learned potential PET-MAD, relaxations and nudged elastic bands for a vacancy's hops, then single points of the smaller cell in PET-OMat (79 atoms, at least 4 paths, minima and saddles relaxed again with 319 atoms): 3.9 min on 16 vCPUs (AMD EPYC).", "The learned potential PET-MAD, finite-difference Hessian to precondition DFT's steps, 6 runs (79 atoms): 54 s to 1.7 min each on 4 vCPUs, summing to 6.7 min.", "r²SCAN single point, 36 runs (79 atoms, 1 k-point, charged cell): 15 to 26 s each on 4 vCPUs (AMD EPYC), summing to 12 min.", "Together these used 2.3 vCPU-hours."]}}